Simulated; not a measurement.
{"formula": "NaLiMoCl6", "space_group": "P-31c", "property": "electric field gradients and quadrupole couplings", "method": {"name": "r²SCAN+U (U = 2.7 eV on Mo)", "program": "dft", "known_error": "In our tests on 74 crystals, none a known magnet or with a U, 83 quadrupole couplings lay typically 10% from the measured ones, but small ones can be far off, and in four salts with nearly degenerate d orbitals Fe's Mössbauer splittings were mostly 1.6 to 3 times too large."}, "notes": ["The gradients are for atoms at rest. Vzz is the tensor's principal value of largest size. A coupling is the size of eQVzz/h, for the isotope's tabulated quadrupole moment Q (Stone, IAEA, INDC(NDS)-0833, 2021).", "The gradients are those of the magnetic state, whose order, uneven filling of the orbitals or slight distortion can give a site a gradient or an asymmetry that the structure's symmetry forbids. Where it makes a site's atoms differ, the largest is given. An NQR line leaves out the hyperfine field of that order, which would split it.", "The remaining notes are on the crystal's structure and ground state.", "The gap in r²SCAN+U may be too narrow, but a U on Mo or W can also open a gap in a crystal that is really a metal.", "r²SCAN+U can choose the wrong magnetic order, or give one to a crystal that really has none."], "caution": "The crystal's structure or ground state is in some doubt; see the notes after the results.", "structure": {"cell": {"a": 6.388, "c": 12.048}, "sites": [["Na", "2b", 0, 0, 0], ["Li", "2c", "1/3", "2/3", 0.25], ["Mo", "2d", "2/3", "1/3", 0.25], ["Cl", "12i", 0.0182, 0.3661, 0.6356]], "relaxed_in": "r²SCAN+U (U = 2.7 eV on Mo)", "starting_structure": "a calculated one from the Alexandria database"}, "values": {"sites": {"Na": {"Vzz_1e21_V_per_m2": -0.175, "asymmetry": 0.0, "isotope": "23Na", "quadrupole_coupling_size_MHz": 0.441, "highest_NQR_line_MHz": 0.221}, "Li": {"Vzz_1e21_V_per_m2": 0.0}, "Mo": {"Vzz_1e21_V_per_m2": 15.6, "asymmetry": 0.0, "isotope": "95Mo", "quadrupole_coupling_size_MHz": 8.3, "highest_NQR_line_MHz": 2.49}, "Cl": {"Vzz_1e21_V_per_m2": 12.1, "asymmetry": 0.38, "Vzz_axis": "towards a neighbouring Mo", "isotope": "35Cl", "quadrupole_coupling_size_MHz": 23.9, "highest_NQR_line_MHz": 12.2}}}, "ground_state": {"method": "r²SCAN+U", "program": "dft", "energy_above_hull_meV_per_atom": 9, "magnetic_order": "ferromagnetic", "kind_of_order_is_decided_in_this_method": false}, "notes_on_the_results": {"notes": ["By Löwdin's projections, Cl's p orbital along the axis of Vzz holds 1.69 electrons, and the two across it 1.90 each on average. These counts move charge from anions to cations, so they compare only between sites with like neighbours, and to about 0.03 electron. In our tests such counts followed large changes of a gradient, but not always those of about 10%.", "At Li, Vzz is under 0.005 in size, and is counted as zero.", "The remaining notes are on the crystal's structure and ground state.", "The magnetic order is undecided, since the lowest states are too close to rank with confidence.", "The gap depends on the order: in r²SCAN+U and on the same k-points, another state, with opposed spins and no net moment, has a gap that is 0.27 eV wider.", "The electrons with a U may settle in several states, and this is the lowest that a search found in this cell."]}, "run_times": {"this_property": ["r²SCAN+U single point with electric field gradients (18 atoms, 108 k-points, spin-polarised): 17 s on 16 vCPUs (Intel Xeon).", "r²SCAN+U single point (18 atoms, 108 k-points, spin-polarised): 22 s on 16 vCPUs (Intel Xeon).", "Together these used 10 vCPU-minutes."]}}